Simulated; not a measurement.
{"what": "The passage of one K atom through graphene with a six-atom hole (one ring).", "series": ["Metals through graphene with a six-atom hole (one ring) (the metal changes)", "K through openings in graphene (the opening changes)", "K through sheets with a six-atom hole (one ring) (the sheet changes)"], "method": "Plane-wave PAW DFT in our DFT code, with a smooth cutoff about 390 eV, Gaussian smearing of 0.05 eV, a dipole correction and a search for lower electronic states at each minimum and top. Structures, and every value that names no other method, are from r²SCAN+rVV10 on a shifted 2×2 k-mesh, at its own lattice constant. The values of HSE06+rVV10, rev-vdW-DF2, RPBE are single points at those structures, and not their own minima or saddles. HSE06's rVV10 has our DFT code's own fitted damping. RPBE has no dispersion. Each value under energies includes the change that r²SCAN+rVV10 gave on a shifted 4×4 k-mesh. The periodic cell is neutral, with one guest, and the sheet free-standing, with no substrate, metal film or field. Energies are static, with no zero-point or thermal terms, and with collinear spin and no spin–orbit coupling.", "search": "The learned potential PET-MAD-S 1.6 proposed the structures: it dropped the atom on up to ten spots of each face (or of one, where they're alike) and put it at 16 random places in the sheet, all within 3.4 Å of the defect's middle. The minima and tops given here were then relaxed in r²SCAN+rVV10, with every atom free and the cell fixed, the tops by a climbing elastic band. The atom was also dropped into the widest channel in r²SCAN+rVV10 itself. The path is the lowest over all those hops, which may be joined through copies by symmetry. Hops that looked far lower than the highest weren't climbed. No path was tried on which the atom stays behind in place of one of the sheet's, so a lower route may exist.", "lab_check": "The barriers are unchecked, as we found no measured one for a metal's passage through a known opening. Against related measurements, mostly on supported sheets or bulk crystals, r²SCAN+rVV10 missed two of our marks. Taking a top under the free atom's energy plus 0.3 eV as passable, it gave 4 of 5 reported outcomes (3 of them inferred with DFT's help), but not the only one that was blocked, Au at bilayer silica. For K on graphene it gave a binding 46% (0.46 eV) stronger, and a height just over 7% lower, than those on graphite, against marks of 25% and 7%. It met our marks on 6 bond lengths in graphene's holes (1.2% off on average; 4 are EXAFS fits of N-doped carbon powders) and on adatoms' sites and magnetism (5 of 6 right, but not Co's site).", "known_errors": "The search can miss a lower path or minimum. A second one, with other random starts and twice the effort, moved 5 of 58 random cases' barriers by over 0.1 eV: one down by 0.4 eV (53%), and four up by 8 to 14%. Another learned potential led DFT to a barrier over 0.1 eV lower in 2 of 27 (by 4 to 5%), and to such a deeper minimum in 1 of 28 (by 7% of its binding). Cells about twice as large moved 10 barriers by 0.05 eV on average (1.5% of their mean, but 45% of the smallest), and their binding energies by up to 7%, though the cases that depend most on the k-mesh weren't among them. In 4 cases VASP, on the same structures, differed by up to 0.02 eV in the barrier (at most 8%) and up to 0.13 eV in the binding energy (29% of that one).", "definitions": "A minimum counts if the guest has pulled none of the sheet's atoms from its place and lies within 4.2 Å of the defect's axis, or else only where no other was found. A landing is the lowest such one that an atom dropped from that side relaxed into, which can lie within the sheet, or at which the proposed paths stopped at over 0.5 Å from the middle on that side, if the way from there has the same top. A barrier is the path's top over that landing, so it leaves out the energy to get away again afterwards. The binding energy is the free atom's and the empty sheet's, less that of the deepest minimum that counts, which needn't lie on the path. A height is over the sheet's middle plane, as that lies about the atom. The solid metal is bcc K.", "empty_sheet": {"cell": "C66", "unstrained_lattice_constant_A": 2.455, "faces_are_alike": true, "widest_straight_channel_radius_to_the_nuclei_A": 2.92, "buckling_A": 0.0, "cell_moment_muB": {"r²SCAN+rVV10": 0.0, "HSE06+rVV10": 0.0, "rev-vdW-DF2": 0.0, "RPBE": 0.0}, "work_function_of_the_upper_face_eV": 4.36, "about": "This is the lowest form that was found from starts near the plain cut. One whose atoms have hopped to other sites could be lower.", "largest_move_as_the_opening_relaxed_A": 0.09}, "free_atom_moment_muB": {"r²SCAN+rVV10": 1.0, "HSE06+rVV10": 1.0, "rev-vdW-DF2": 1.0, "RPBE": 1.0}, "outcome": "In r²SCAN+rVV10 the opening holds the atom 1.6 eV more tightly than the perfect sheet does, so getting away costs more than passing.", "energies": {"barrier_from_above_eV": {"r²SCAN+rVV10": 0.09, "HSE06+rVV10": 0.07, "rev-vdW-DF2": 0.13, "RPBE": 0.19}, "binding_energy_eV": {"r²SCAN+rVV10": 3.1, "HSE06+rVV10": 3.1, "rev-vdW-DF2": 3.34, "RPBE": 2.86}, "top_over_the_free_atom_eV": {"r²SCAN+rVV10": -3.01, "HSE06+rVV10": -3.03, "rev-vdW-DF2": -3.21, "RPBE": -2.67}, "deepest_minimum_over_the_solid_metal_eV": {"r²SCAN+rVV10": -2.18}, "top_over_the_solid_metal_eV": {"r²SCAN+rVV10": -2.09}, "deepest_minimum_over_an_adatom_on_the_perfect_sheet_eV": {"r²SCAN+rVV10": -1.64, "HSE06+rVV10": -1.76, "rev-vdW-DF2": -2.09, "RPBE": -1.98}, "top_over_an_adatom_on_the_perfect_sheet_eV": {"r²SCAN+rVV10": -1.55, "HSE06+rVV10": -1.69, "rev-vdW-DF2": -1.96, "RPBE": -1.79}}, "agreement": {"barrier_from_above": "The 4 functionals span 0.12 eV, and agree on the sign.", "binding_energy": "The 4 functionals span 0.48 eV (15% of r²SCAN+rVV10's value), and agree on the sign.", "top_over_the_free_atom": "The 4 functionals span 0.54 eV (18% of r²SCAN+rVV10's value), and agree on the sign."}, "landing_from_above": {"height_A": 0.99, "nearest_neighbours_A": {"C": [2.87, 3.02, 3.03]}, "guest_hirshfeld_moment_muB": 0.02, "guest_bader_charge_e": 0.84, "largest_move_of_a_sheet_atom_A": 0.16, "cell_moment_muB": {"r²SCAN+rVV10": 1.0, "HSE06+rVV10": 1.0, "rev-vdW-DF2": 1.0, "RPBE": 1.0}, "work_function_of_the_upper_face_eV": 3.9}, "top_of_the_path": {"height_A": 0.0, "nearest_neighbours_A": {"C": [2.8, 2.92, 2.92, 2.95, 2.95, 2.95]}, "guest_hirshfeld_moment_muB": 0.03, "guest_bader_charge_e": 0.82, "largest_move_of_a_sheet_atom_A": 0.11, "cell_moment_muB": {"r²SCAN+rVV10": 1.0, "HSE06+rVV10": 1.0, "rev-vdW-DF2": 1.0, "RPBE": 1.0}, "work_function_of_the_upper_face_eV": 4.22, "energy_of_bending_the_sheet_alone_eV": 0.19}, "path": {"about": "From above to below, in r²SCAN+rVV10, without the finer mesh. Energies count from the landing from above, and the images' include the smearing's entropy.", "steps": [{"minimum_eV": 0.0, "height_A": 0.99, "nearest_neighbours_A": {"C": [2.87, 3.02, 3.03]}}, {"hop": "climbed", "top_eV": 0.09, "images_height_A": [0.99, 0.55, 0.0, -0.54, -0.99], "images_eV": [0.0, 0.04, 0.09, 0.04, 0.0], "images_cell_moment_muB": [1.0, 1.0, 1.0, 1.0, 1.0]}, {"minimum_eV": 0.0, "height_A": -0.99, "nearest_neighbours_A": {"C": [2.87, 3.02, 3.03]}}], "crosses_this_far_from_the_axis_A": 0.0}, "structures": {"about": "Cartesian positions in Å, from r²SCAN+rVV10, of the guest and of 24 of the sheet's atoms about its way.", "cell": [[14.728, 0.0, 0.0], [-7.364, 12.755, 0.0], [0.0, 0.0, 14.0]], "empty": ["C -1.22 3.55 0.00", "C 0.00 2.92 0.00", "C 2.46 -2.83 0.00", "C 3.69 -3.55 0.00", "C 2.53 -1.46 0.00", "C 2.53 1.46 0.00", "C 3.68 0.71 0.00", "C 1.22 3.55 0.00", "C 2.46 2.83 0.00", "C 3.68 -0.71 0.00", "C 4.92 -1.42 0.00", "C -3.69 -3.55 0.00", "C -4.92 -1.42 0.00", "C -3.68 0.71 0.00", "C -1.23 -4.97 0.00", "C -2.46 -2.83 0.00", "C -1.22 -3.55 0.00", "C -3.68 -0.71 0.00", "C -2.53 -1.46 0.00", "C -2.53 1.46 0.00", "C -2.46 2.83 0.00", "C 1.23 -4.97 0.00", "C 0.00 -2.92 0.00", "C 1.22 -3.55 0.00"], "landing_from_above": ["K 0.00 -0.08 1.01", "C -1.23 3.55 -0.02", "C 0.00 2.93 -0.02", "C 2.45 -2.84 0.05", "C 3.68 -3.55 0.02", "C 2.52 -1.46 0.05", "C 2.54 1.46 -0.01", "C 3.69 0.70 -0.01", "C 1.23 3.55 -0.03", "C 2.46 2.83 -0.03", "C 3.68 -0.72 0.01", "C 4.92 -1.43 0.01", "C -3.68 -3.55 0.01", "C -4.91 -1.43 0.00", "C -3.68 0.70 0.00", "C -1.22 -4.96 0.02", "C -2.45 -2.84 0.04", "C -1.19 -3.54 0.05", "C -3.68 -0.73 0.01", "C -2.51 -1.46 0.05", "C -2.54 1.46 0.00", "C -2.46 2.83 -0.02", "C 1.22 -4.96 0.02", "C 0.00 -2.81 0.11", "C 1.19 -3.54 0.06"], "top_of_the_path": ["K 0.00 -0.01 0.00", "C -1.23 3.55 0.01", "C 0.00 2.94 0.01", "C 2.45 -2.85 -0.01", "C 3.69 -3.55 0.00", "C 2.53 -1.47 -0.01", "C 2.55 1.47 0.00", "C 3.69 0.71 0.00", "C 1.23 3.55 0.00", "C 2.47 2.84 0.00", "C 3.68 -0.73 -0.01", "C 4.92 -1.43 -0.01", "C -3.69 -3.55 0.00", "C -4.92 -1.43 0.00", "C -3.69 0.71 0.00", "C -1.22 -4.96 0.00", "C -2.45 -2.85 0.00", "C -1.19 -3.54 0.00", "C -3.68 -0.73 0.00", "C -2.53 -1.47 0.00", "C -2.55 1.47 0.00", "C -2.47 2.84 0.00", "C 1.22 -4.96 0.00", "C 0.00 -2.81 -0.01", "C 1.19 -3.54 -0.01"]}, "run_times": ["relaxation with r²SCAN+rVV10 in our DFT code (2 atoms): 4 s on 8 vCPUs (AMD EPYC).", "starting structures, relaxed by the learned potential PET-MAD-S 1.6 (66 atoms): 50 s on 4 vCPUs (AMD EPYC).", "r²SCAN+rVV10 relaxations in our DFT code, with searches for lower electronic states, 22 runs (66 to 67 atoms): 110 to 265 s each on 16 vCPUs (AMD EPYC, Intel Xeon).", "a search for resting places and paths, by the learned potential PET-MAD-S 1.6 (67 atoms): 93 s on 8 vCPUs (Intel Xeon).", "r²SCAN+rVV10 climbing elastic band in our DFT code, with a search for lower electronic states at its top (67 atoms): 291 s on 16 vCPUs (AMD EPYC).", "single points in our DFT code, with searches for lower electronic states, by r²SCAN+rVV10, rev-vdW-DF2, RPBE, 4 runs (1 to 67 atoms): 30 to 716 s each on 16 vCPUs (AMD EPYC).", "HSE06+rVV10 single point in our DFT code, started from r²SCAN+rVV10's, with searches for lower electronic states, 4 runs (1 to 67 atoms): 16 to 32 s each on one H200.", "single points in our DFT code, with searches for lower electronic states, by r²SCAN+rVV10 (66 atoms): 86 s on 16 vCPUs (AMD EPYC).", "r²SCAN+rVV10 relaxation of the solid metal in our DFT code (1 atoms): 9 s on 8 vCPUs (AMD EPYC)."]}